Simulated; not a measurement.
{"formula": "Ti3PtGa2", "space_group": "P4/mmm", "property": "optical response and colour of a metal", "method": {"name": "r²SCAN", "program": "dft", "known_error": "In our tests on 21 metals, its reflectance near 633 nm missed the measured one by 4 percentage points in the median, but by 19 to 28 in copper, TiN and AuAl₂, and in an earlier test by 38 in VN."}, "notes": ["The spectrum is that of independent particles, without local fields or spin–orbit coupling. The free electrons' damping isn't calculated, but taken as 0.1 eV. The transitions between bands are smeared by 0.1 eV, and their lifetimes, which would smooth peaks and dips, are left out.", "A reflectance is a flat surface's at normal incidence, and the colour is that of its mirror reflection in daylight. They and ε are means over polarisations. The film is free-standing and has that mean ε, and the sunlight is AM1.5G. The sphere is far smaller than the wavelength, and a value for a range is a mean over photon energy.", "These are the figures of the magnetic order that is given, and can change much with that order. The plasma energy and colour can be far off if the moments are false.", "The lowest plasmon is taken as the first energy at which ε₁ rises through zero with an ε₂ under 2, or under 5 if that zero is sharp. The strongest peak of energy loss can lie far higher. Over 8 eV ε₁ often grazes zero, so the plasmon can be many eV wide, and another zero could have counted. Its energy hasn't been tested against measurement.", "The remaining notes are on the crystal's structure and ground state.", "r²SCAN can give a metal moments that are too large, or that the real one lacks, and can choose the wrong order."], "structure": {"cell": {"a": 2.81, "c": 11.774}, "sites": [["Ti", "1a", 0, 0, 0], ["Ti", "2g", 0, 0, 0.336], ["Pt", "1d", 0.5, 0.5, 0.5], ["Ga", "2h", 0.5, 0.5, 0.1673]], "relaxed_in": "r²SCAN", "starting_structure": "a calculated one from the Alexandria database"}, "values": {"unscreened_plasma_energy_of_free_electrons_eV": 3.69, "least_unscreened_plasma_energy_over_polarisations_eV": 2.48, "polarisation_of_plasmon_and_onset": "across c", "lowest_plasmon_eV": 14.34, "interband_onset_eV": null, "reflectance_percent": {"450 nm": 48, "550 nm": 52, "633 nm": 54, "650 nm": 54}, "permittivity_at_633_nm": {"ε1": 3.0, "ε2": 22}, "interband_ε2": {"0.5 eV": 41, "0.75 eV": 32, "1 eV": 31, "1.25 eV": 31, "1.5 eV": 26, "2 eV": 22, "3 eV": 16, "5 eV": 12}, "colour_CIELAB": {"L*": 77, "a*": 1, "b*": 4, "C*": 4}, "sunlight_absorbed_by_an_opaque_piece_percent": 45, "daylight_through_a_10_nm_film_percent": 22, "width_of_hyperbolic_range_eV": 0.0, "absorption_of_a_small_sphere_in_water_um2_per_um3": {"400 to 700 nm": 13, "700 to 1350 nm": 4.7}, "mean_interband_ε2_from_800_to_2500_nm": 31}, "ground_state": {"method": "r²SCAN", "program": "dft", "energy_above_hull_meV_per_atom": 19, "magnetic_order": "antiferromagnetic"}, "notes_on_the_results": {"notes": ["The free electrons' plasma energy is 3.69 eV (4.2 across c and 2.5 along c). The plasmon is given for light polarised across c, where the crystal conducts best. That polarisation's ε₁ first rises through zero at 0.83 eV, but with an ε₂ of 31 that is too damped to count as a plasmon. The lowest zero that is sharp, or has little loss, is the plasmon at 14.34 eV.", "Up to 8 eV, the mean ε₂ of the transitions between bands has a local peak of 14 at 5.6 eV. For light polarised across c, the ε₂ of the transitions between bands is already over 1 at 0.3 eV, the lowest energy that is looked at, so no onset is given. A clear window, in which it stays under 1 just above the plasmon, is looked for only where the plasmon lies under 5 eV.", "At 633 nm, by axis, ε is 6.5 + 23i across c and −4.1 + 21i along c. Depending on the polarisation, it reflects 52% across c and 59% along c, a contrast of 6 points by the unrounded values.", "The absorption of a small sphere of it in water has no strong, clear peak between 0.5 and 5 eV, but rises to 37 μm² per μm³ by 5 eV. The sphere's plasmon needs ε₁ near −3.5 and a small ε₂.", "From 3.13 eV to 4.43 eV, ε₁ is negative for one polarisation and positive for another, and that is the widest of several such stretches. But to count as hyperbolic it has to be larger in size than ε₂ in both, and no such range is 0.05 eV wide. Within that stretch it comes nearest at 3.88 eV, where ε is −2.2 + 13i across c and 2.8 + 10i along c."]}, "run_times": {"this_property": ["r²SCAN single point with independent-particle optics (12 atoms, 1,024 k-points, 512-point k-mesh for the optics, 179 bands, k·p interpolation between the k-points, spin-polarised): 2.6 min on 16 vCPUs (AMD EPYC)."]}}